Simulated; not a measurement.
{"formula": "CuRhS2", "space_group": "R-3m", "property": "relaxed structure and formation energy", "method": {"name": "r²SCAN", "program": "dft", "known_error": "On compounds other than oxides and halides in our tests, it missed measured formation enthalpies by 0.06 eV per atom and volumes by 1.6% on average. Its competing phases and elements may have used any of our builds. Put on one zero, their energies agreed within 0.13 meV per atom in nine of ten, but about one magnetic run in fifty ended in another state."}, "notes": ["A learned potential took the relaxation's first steps, and DFT finished it. No distortion of lower symmetry was looked for, except any that an order of spins or orbitals brings, so the crystal may be unstable against one.", "The hull is built from a list of measured and predicted phases of these elements, in the same method. Most of those were relaxed by a learned potential and then loosely by DFT, which in a few left the potential's cell as it was.", "In our tests the cohesive energies of 22 transition metals missed by 0.4 eV per atom on average, and a compound carries its elements' errors in proportion.", "The formation energy is relative to fcc Cu, fcc Rh and orthorhombic S₈.", "Our list of phases has no other structure of this formula, so none was compared.", "r²SCAN puts Cu's and Ag's filled d levels too high, so such a compound's gap is typically 0.6 to 1.1 eV too narrow, and can close."], "values": {"formation_energy_eV_per_atom": -0.458, "energy_above_hull_meV_per_atom": 47, "cohesive_energy_eV_per_atom": 4.27, "band_gap_eV": 0.89, "gap_is_direct": false, "least_direct_gap_eV": 1.23, "density_g_per_cm3": 5.27, "volume_Å3_per_atom": 18.15, "magnetic_order": "none", "dimensions_of_bonding": 3, "is_polar": false, "nearest_neighbours_Å": {"Cu–S": 2.13, "Rh–S": 2.37}, "neighbours": {"Cu": "2 S at 2.13 Å (180° apart)", "Rh": "6 S at 2.37 Å [RhS₆ octahedron, angles 83 to 97°]", "S": "1 Cu at 2.13 Å and 3 Rh at 2.37 Å"}, "shortest_distances_of_other_pairs_Å": {"Cu–Cu": 3.55, "Rh–Rh": 3.55, "Cu–Rh": 3.91}, "lowest_mixture_of_other_formulas": [{"formula": "CuRh2S4", "space_group": "Fd-3m", "share_of_atoms": 0.875, "formation_energy_eV_per_atom": -0.576, "structure_is_from": "the Materials Project"}, {"formula": "Cu", "share_of_atoms": 0.125}], "energy_above_that_mixture_meV_per_atom": 47}, "structure": {"cell": {"a": 3.55, "c": 19.954}, "sites": [["Cu", "3a", 0, 0, 0], ["Rh", "3b", 0, 0, 0.5], ["S", "6c", 0, 0, 0.1068]], "relaxed_in": "r²SCAN", "before_relaxation": {"source": "a calculated one from the Alexandria database", "space_group": "R-3m", "cell": {"a": 3.594, "c": 19.985}, "sites": [["Cu", "3a", 0, 0, 0], ["Rh", "3b", 0, 0, 0.5], ["S", "6c", 0, 0, 0.1075]]}}, "notes_on_the_results": {"notes": ["Through its 6 S, Rh shares edges with 6 Rh. That count leaves out Cu.", "No moments survive from a start with parallel spins.", "The band gap is indirect, from a point near k = (0.17, 0, 1.17) to a point near k = (0, 0.3, 0.88). The least direct gap lies at a point near k = (0, 0.26, 0.96). Here k is in the reciprocal axes of the conventional cell."]}, "run_times": {"relaxation_and_ground_state": ["The learned potential PET-MAD, first guess at the structure, which DFT may not use (4 atoms): 12 s on 4 vCPUs (AMD EPYC).", "r²SCAN single point, 2 runs (4 atoms): 6 s (578 k-points) and 7 s (196 k-points, spin-polarised) on 4 vCPUs (AMD EPYC).", "r²SCAN relaxation (4 atoms, 256 k-points, 5 steps): 8 s on 4 vCPUs (AMD EPYC).", "r²SCAN single point with band energies, 3 runs (4 atoms, 196 k-points): from 5 s (bands at 23 k-points) to 6 s (bands at 100 k-points) on 4 vCPUs (AMD EPYC), summing to 16 s.", "Together these used 3.3 vCPU-minutes."]}}